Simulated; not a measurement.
{"formula": "Mn3Al2Si3O12", "space_group": "Ia-3d", "property": "relaxed structure and ground state", "method": {"name": "PBE", "program": "dft", "in_general": "The crystal is relaxed with density functional theory in a plane-wave PAW code, using PBE, a GGA functional, with spin. DFT starts from a learned potential's guess (PET-MAD or PET-OMat) where that lies near the starting structure, and from the starting structure too where the guess goes far. A few collinear magnetic orders are tried wherever a moment survives, and the relaxation keeps the starting symmetry unless such an order lowers it. All this is at 0 K, for perfectly ordered crystals, without zero-point energy, spin–orbit coupling, a Hubbard U or long-range dispersion forces."}, "caution": "Some of these results are doubtful; see the notes after them.", "values": {"volume_Å3_per_atom": 10.08, "density_g_per_cm3": 4.08, "formation_energy_eV_per_atom": -2.382, "band_gap_eV": 2.51, "least_direct_gap_eV": 2.54, "magnetic_order": "antiferromagnetic", "net_spin_moment_μB_per_formula_unit": 0.0, "largest_atomic_spin_moment_μB": 4.26}, "structure": {"cell": {"a": 11.728}, "sites": [["Mn", "24c", 0.125, 0, 0.25], ["Al", "16a", 0, 0, 0], ["Si", "24d", 0.375, 0, 0.25], ["O", "96h", 0.0346, 0.0471, 0.6524]], "relaxed_in": "PBE", "starting_structure": "a measured one from the Crystallography Open Database", "before_relaxation": {"space_group": "Ia-3d", "cell": {"a": 11.615}, "sites": [["Mn", "24c", 0.125, 0, 0.25], ["Al", "16a", 0, 0, 0], ["Si", "24d", 0.375, 0, 0.25], ["O", "96h", 0.0348, 0.0479, 0.6523]]}}, "measured": ["Measured at 298 K: a = 11.615 Å (Rodehorst et al., American Mineralogist 87, 542, 2002; COD 9002692). The relaxed volume is 3.0% larger. In the measured cell, the relaxed fractional coordinates put every atom within 0.01 Å of its measured place."], "notes_on_the_results": {"notes": ["Relaxed Mn₃Al₂Si₃O₁₂: space group Ia-3d, 80 atoms in the primitive cell, 10.08 Å³ per atom, 4.08 g/cm³", "Neighbours: Mn has 8 O (4 at 2.26 and 4 at 2.44 Å). Al has 6 O at 1.91 Å [AlO₆ octahedron]. Si has 4 O at 1.66 Å [SiO₄ tetrahedron, angles 100 to 114°]. O has 1 Si at 1.66 Å, 1 Al at 1.91 Å (Si–O–Al 133°) and 2 Mn at 2.26 and 2.44 Å. The shortest Mn–Si distance is 2.93 Å, Mn–Al 3.28 Å, Al–Si 3.28 Å, Mn–Mn 3.59 Å and Si–Si 3.59 Å.", "Formation energy: −2.382 eV per atom, from α-Mn (space group I-43m, taken as ferrimagnetic, unlike the real metal), fcc Al (space group Fm-3m), Si (space group Fd-3m) and O₂ molecules.", "Magnetism: antiferromagnetic, with no net moment. Spins are opposed in 2/3 of the Mn–Mn pairs at 3.59 Å. The moments within atomic spheres, whose radii are about 0.4 of each atom's shortest bond and so grow with it, are Mn ±4.25; O ±0.05 and 0.00 μB.", "This is the lowest state found from 21 collinear starts. On the structure relaxed from parallel spins, rougher runs with fewer k-points give the states these energies in meV per Mn, by the share of Mn–Mn pairs that are opposed: this order (2/3 at 3.59 Å, 1/3 at 5.49 Å, 2/3 at 5.86 Å and 2/3 at 6.56 Å), −13.6; 2/3 at 3.59 Å, 1/3 at 5.49 Å, all at 5.86 Å and half at 6.56 Å, −13.6; 2/3 at 3.59 Å, 5/12 at 5.49 Å, 2/3 at 5.86 Å and half at 6.56 Å, −12.8; 2/3 at 3.59 Å, 1/3 at 5.49 Å, 2/3 at 5.86 Å and 1/3 at 6.56 Å, −12.7; parallel, 0. With the full k-points, and relaxed only where that promised a gain, this state lies 13.6 meV per Mn below parallel spins. Relaxing this order promised next to no gain, so its structure is the one to which the parallel start relaxed. The list leaves out further states, from −12.3 up.", "By our own fit to the orders' energies, the Mn–Mn pairs at 3.59 Å favour opposed spins, yet this order has 1/3 of them parallel. So a non-collinear order, which this search leaves out, is likely to be lower.", "Band gap (PBE): 2.51 eV, indirect, from N to Γ. The least direct gap is 2.54 eV, at H."]}, "run_times": {"this_calculation": ["The learned potential PET-OMat, first guess at the structure, which DFT may not use (80 atoms): 19 s on 4 vCPUs (Intel Xeon).", "PBE single point, 12 runs (spin-polarised): from 10 s (80 atoms, 3×3×3 k-mesh) to 58 s (80 atoms, 4×4×4 k-mesh) on 16 vCPUs, summing to 5.4 min.", "PBE single point, 14 runs (80 atoms, 2×2×2 k-mesh, spin-polarised, light settings): 25 to 37 s each on 4 vCPUs (AMD EPYC), summing to 7.4 min.", "PBE relaxation (80 atoms, 3×3×3 k-mesh, spin-polarised, 6 steps): 26 s on 16 vCPUs (AMD EPYC).", "PBE single point with band energies, 2 runs (80 atoms, 4×4×4 k-mesh, spin-polarised): 74 s (bands at 14 k-points) and 1.9 min (bands at 24 k-points) on 16 vCPUs (AMD EPYC).", "Together these used 2.9 vCPU-hours."]}}